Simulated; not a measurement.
{"formula": "CuAg9", "space_group": "Cmmm", "property": "orbital make-up of the electronic states", "method": {"name": "r²SCAN, with Löwdin's projections of the states", "program": "our DFT code", "known_error": "In our tests on 61 crystals, our DFT code and VASP agreed within 0.05 eV on a centre and 1 point on a share nine times in ten, but another choice of orbitals often changes a share by 10 to 60% of itself, and typically moves a centre by 0.1 eV, or by 0.3 for an early metal's d and 0.7 for a metal's p."}, "notes": ["Our DFT code projects the states on free atoms' orbitals, made orthogonal by Löwdin's method, and our own script averages over energy, so counts and shares are approximate.", "A shell's centre is the mean energy of the middle 80% of its filled states, over all its element's atoms, and its marks are the means around their 10% and 90% points. Its count includes its share of the bonds, so a formally empty shell has one too.", "Energies are from the Fermi level, and states are counted down to −12 eV. A shell may have gaps between its marks, so its centre is a mean and needn't be a level. Weight in a distant band can pull a mark far out, and the centre too.", "Densities of states are of both spins, and are converged to about 5%, except beside narrow peaks and in dips. Those at the Fermi level are averaged over about 0.1 eV, so beside a steep edge they take in its tail."], "caution": "Some of these results are doubtful; see the notes after them.", "values": {"filled_shells": {"Cu 3d": {"electrons_per_atom": 9.9, "centre_eV": -2.38, "lower_mark_eV": -3.7, "upper_mark_eV": -2.0}, "Ag 4d": {"electrons_per_atom": 9.9, "centre_eV": -4.82, "lower_mark_eV": -6.2, "upper_mark_eV": -3.4}}, "states_at_the_fermi_level_per_eV_per_atom": 0.28, "mean_states_per_eV_per_atom_in_ranges_from_the_fermi_level": {"−1.5 to 0 eV": 0.24, "−0.3 to 0 eV": 0.27, "0 to 0.3 eV": 0.27, "0 to 1.5 eV": 0.26}, "shares_at_the_fermi_level_percent": {"Ag 4d": 13, "Cu 3d": 3, "the rest": 84}, "states_at_the_fermi_level_per_eV_per_atom_of_its_element": {"Cu 3d": 0.081, "Ag 4d": 0.041}}, "structure": {"cell": {"a": 4.068, "b": 20.311, "c": 4.054}, "sites": [["Cu", "2a", 0, 0, 0], ["Ag", "2c", 0.5, 0, 0.5], ["Ag", "4i", 0, 0.1986, 0], ["Ag", "4i", 0, 0.4043, 0], ["Ag", "4j", 0, 0.0957, 0.5], ["Ag", "4j", 0, 0.3015, 0.5]], "relaxed_in": "r²SCAN", "starting_structure": "a calculated one from the Open Quantum Materials Database"}, "ground_state": {"method": "r²SCAN", "program": "our DFT code", "energy_above_hull_meV_per_atom": 40, "magnetic_order": "none"}, "notes_on_the_results": {"notes": ["Within 1.5 eV of the Fermi level the density of states, per eV and atom and averaged over about 0.1 eV, is highest (0.28) at the Fermi level. Within 1.5 eV of the Fermi level it is lowest (0.22) at −1.35 eV.", "The rest of the states lies in shells that aren't named, such as most elements' outer s, or in no orbital, as between the atoms. At the Fermi level it is so large that the named shells are a poor description. Most metals' empty p shells aren't projected on, so their neighbours' counts and shares take in part of that weight.", "The remaining notes are on the crystal's structure and ground state.", "Another structure of this formula, one from OQMD in space group P4/mmm, lies 10 meV per atom below the crystal."]}, "run_times": {"this_property": ["Our DFT code, r²SCAN single point with density of states (10 atoms, 9×9×9 k-mesh, 4,624-point k-mesh for the density of states): 78 s on 16 vCPUs (Intel Xeon)."]}}